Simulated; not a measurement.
{"material": "amorphous Si₈₂N₁₂O₆ at 2.374 g/cm³", "family": "covalent amorphous films", "design": {"base": "Si", "second": "O", "second_percent": 6, "third": "N", "third_percent": 12, "fourth": null, "fourth_percent": 0, "packing": 97}, "nominal_atomic_percent": {"N": 12.0, "O": 6.0, "Si": 82.0}, "method": "One cell of this glass, which learned potentials quenched from the melt and DFT then relaxed. One cell's values scatter about the glass's. Springs hindered gas molecules from forming while it was hot, and where there is Si they also hinder any O from bonding to C or H. The density is an input. So fast a quench leaves far more dangling bonds than a real film has, and the composition may really crystallise or unmix. VASP then calculated the cells in r²SCAN+rVV10 at one k-point, without spin. A cell counts as relaxed if no force is over 0.15 eV/Å. A learned potential proposes how the ions follow a strain or a field, and directions in which it slides are pinned. That can leave one cell's modulus a fifth too high. The moduli are Voigt's averages, an upper bound. Neighbours are counted within 0.4 Å of the sum of their covalent radii but not across four-membered rings, and their means are over the atoms other than hydrogen. The mean bond length averages each kind of bond's median, and leaves out bonds to hydrogen. The formation energy is from the elements' crystals and molecules, whose runs had their own cutoff and k-meshes, with no correction. The electrons' responses are plain r²SCAN's. The spectrum is of independent electrons on a finer mesh, with the empty bands raised by HSE06's shift. The index is at 633 nm, from ε∞ in a finite field, with that spectrum's dispersion. A defect's absorption can pull a cell's index below √ε∞.", "check_against_measurements": {"summary": "Against measurements on deposited films, at their measured densities, this method's mean error, and its root-mean-square error in a change, were: Young's modulus 15% high and 31% (9 cases, and 4 with no value); index 31% high and 76% (10 cases, and 7 with no value); dielectric constant κ 4% low and 23% (13 cases, and 1 with no value). Over amorphous materials of all sorts, they were 1% high and 2% for 50 bond lengths, and 1% high and 13% for 53 coordination numbers. The index did no better than predicting no change. No formation energy or thermal conductivity was compared.", "properties": {"Young's modulus": {"bar": "missed, with an error in a change of 31%, against a bar of 22% and 143% for predicting no change", "least_change_taken_as_resolved": "37%"}, "dielectric constant κ": {"bar": "missed, with an error in a change of 23%, against a bar of 15% and 40% for predicting no change", "least_change_taken_as_resolved": "27%"}, "mean bond length": {"bar": "missed, with an error in a change of 2.7% among films, against a bar of 2% and 22% for predicting no change", "least_change_taken_as_resolved": "4%"}, "mean coordination number": {"bar": "missed, with an error in a change of 13% (15% among films), against a bar of 10% and 69% for predicting no change", "least_change_taken_as_resolved": "17%"}}, "failed": {"refractive index": "an error in a change of 76%, against a bar of 3.5% and 18% for predicting no change"}}, "atoms_in_the_cell": {"N": 12, "O": 6, "Si": 82}, "density_g_per_cm3": 2.374, "youngs_modulus_gpa": 118.386, "mean_coordination": 3.72, "mean_bond_length_angstrom": 2.203, "formation_energy_ev_per_atom": -0.214, "pressure_gpa": -1.634, "bulk_modulus_gpa": 73.706, "shear_modulus_gpa": 48.034, "failures": [], "structure_from_the_learned_potential": {"cubic_cell_side_angstrom": 12.154, "positions_angstrom": {"N": [[5.734, 0.512, 8.641], [8.203, 8.492, 2.596], [7.125, 10.396, 7.987], [4.755, 11.349, 0.907], [5.702, 9.636, 2.948], [7.415, 9.704, 5.188], [10.111, 9.193, 4.508], [11.051, 7.498, 2.675], [6.301, 10.911, 10.793], [8.534, 0.019, 9.575], [3.965, 0.223, 10.939], [8.664, 11.234, 3.012]], "O": [[5.2, 5.355, 10.347], [4.417, 3.927, 0.263], [3.181, 1.777, 8.874], [5.166, 2.621, 10.302], [2.976, 4.068, 10.083], [1.13, 3.254, 8.213]], "Si": [[4.436, 2.138, 3.388], [6.924, 11.541, 9.292], [9.637, 5.109, 1.645], [9.729, 6.493, 9.053], [11.899, 10.884, 1.784], [9.357, 1.557, 9.352], [11.832, 5.951, 2.348], [9.71, 10.976, 10.219], [2.128, 6.933, 5.053], [9.267, 2.878, 0.887], [11.277, 8.025, 7.956], [10.381, 11.857, 0.19], [9.472, 7.478, 1.876], [1.461, 3.219, 1.093], [3.105, 6.478, 7.165], [6.771, 1.7, 3.334], [7.247, 10.127, 12.126], [10.401, 5.658, 5.484], [7.198, 1.537, 1.027], [11.612, 9.975, 9.266], [4.446, 4.013, 10.794], [2.569, 9.07, 2.16], [2.697, 8.938, 9.226], [4.546, 1.268, 9.607], [1.162, 3.321, 4.974], [4.328, 10.574, 2.395], [0.346, 2.301, 3.026], [11.49, 9.02, 3.381], [1.429, 5.652, 0.712], [7.734, 8.053, 6.111], [5.831, 0.755, 6.838], [2.053, 2.86, 9.478], [1.454, 10.165, 0.406], [3.291, 0.131, 3.667], [3.462, 3.793, 4.712], [8.417, 3.118, 7.844], [0.183, 11.243, 5.423], [4.844, 0.861, 0.399], [0.511, 2.274, 6.993], [3.903, 8.442, 11.22], [3.748, 2.736, 1.248], [10.474, 5.775, 11.145], [10.614, 1.861, 11.369], [10.135, 2.313, 3.027], [1.307, 7.076, 8.652], [7.553, 7.391, 9.588], [8.845, 0.54, 3.986], [0.545, 6.462, 10.815], [4.701, 10.714, 11.418], [1.577, 0.132, 7.011], [6.63, 8.733, 1.773], [9.896, 11.945, 5.979], [5.903, 5.503, 3.21], [9.285, 4.356, 3.891], [8.366, 11.669, 1.312], [7.608, 11.112, 6.459], [1.525, 11.018, 9.03], [4.236, 8.516, 7.542], [0.892, 0.075, 3.368], [0.86, 1.989, 11.313], [1.536, 9.184, 4.436], [9.931, 4.787, 7.563], [5.713, 6.677, 1.168], [10.346, 1.725, 7.214], [6.419, 3.133, 6.528], [5.762, 6.79, 10.972], [8.641, 9.012, 10.769], [5.649, 9.14, 4.606], [7.082, 3.761, 4.288], [8.62, 9.701, 3.78], [3.701, 12.131, 5.977], [2.066, 12.042, 11.105], [6.011, 6.798, 5.091], [0.127, 8.777, 11.235], [0.375, 5.455, 4.579], [4.78, 4.962, 6.346], [10.058, 7.987, 5.836], [3.32, 6.99, 1.317], [3.557, 5.797, 3.482], [10.232, 7.97, 11.949], [6.574, 8.72, 7.98], [3.721, 9.841, 5.702]]}}, "structure_relaxed_by_dft": {"cubic_cell_side_angstrom": 12.154, "positions_angstrom": {"N": [[5.744, 0.527, 8.642], [8.212, 8.51, 2.552], [7.113, 10.396, 8.0], [4.739, 11.354, 0.901], [5.73, 9.678, 2.939], [7.424, 9.726, 5.179], [10.127, 9.2, 4.489], [11.009, 7.473, 2.642], [6.298, 10.936, 10.81], [8.552, 0.005, 9.592], [3.966, 0.225, 10.931], [8.677, 11.244, 2.994]], "O": [[5.2, 5.363, 10.355], [4.419, 3.943, 0.284], [3.177, 1.803, 8.881], [5.161, 2.638, 10.308], [2.961, 4.072, 10.122], [1.097, 3.293, 8.256]], "Si": [[4.45, 2.106, 3.394], [6.93, 11.548, 9.31], [9.586, 5.09, 1.67], [9.752, 6.621, 9.027], [11.891, 10.843, 1.793], [9.37, 1.556, 9.387], [11.799, 5.924, 2.317], [9.723, 10.937, 10.212], [2.168, 6.905, 5.043], [9.272, 2.864, 0.922], [11.324, 8.076, 7.913], [10.391, 11.824, 0.18], [9.445, 7.452, 1.825], [1.453, 3.228, 1.117], [3.131, 6.494, 7.175], [6.797, 1.719, 3.358], [7.238, 10.144, 12.131], [10.431, 5.688, 5.443], [7.207, 1.54, 1.049], [11.632, 9.972, 9.272], [4.443, 4.028, 10.81], [2.589, 9.022, 2.125], [2.71, 8.988, 9.191], [4.549, 1.284, 9.603], [1.185, 3.296, 4.997], [4.316, 10.563, 2.387], [0.367, 2.276, 3.051], [11.508, 8.965, 3.367], [1.404, 5.655, 0.68], [7.75, 8.053, 6.12], [5.828, 0.776, 6.832], [2.039, 2.862, 9.51], [1.439, 10.117, 0.401], [3.265, 0.103, 3.676], [3.492, 3.748, 4.75], [8.442, 3.099, 7.833], [0.153, 11.214, 5.486], [4.825, 0.866, 0.416], [0.508, 2.302, 7.027], [3.891, 8.493, 11.202], [3.749, 2.754, 1.27], [10.493, 5.623, 11.021], [10.631, 1.84, 11.405], [10.148, 2.314, 3.083], [1.341, 7.091, 8.644], [7.549, 7.399, 9.575], [8.85, 0.543, 3.989], [0.553, 6.43, 10.758], [4.688, 10.722, 11.404], [1.564, 0.172, 7.026], [6.626, 8.751, 1.754], [9.901, 11.969, 5.995], [5.893, 5.517, 3.215], [9.291, 4.348, 3.912], [8.371, 11.671, 1.294], [7.633, 11.112, 6.48], [1.522, 11.054, 9.024], [4.243, 8.542, 7.517], [0.855, 0.034, 3.41], [0.865, 1.967, 11.355], [1.535, 9.098, 4.37], [9.692, 4.978, 7.492], [5.693, 6.684, 1.169], [10.346, 1.744, 7.251], [6.43, 3.16, 6.542], [5.76, 6.804, 10.97], [8.631, 9.0, 10.798], [5.679, 9.19, 4.603], [7.082, 3.79, 4.291], [8.633, 9.705, 3.756], [3.695, 12.149, 5.99], [2.049, 12.025, 11.126], [6.045, 6.829, 5.073], [0.119, 8.723, 11.221], [0.409, 5.434, 4.556], [4.795, 4.97, 6.361], [10.076, 8.021, 5.836], [3.306, 6.894, 1.386], [3.54, 5.72, 3.482], [10.226, 7.84, 11.87], [6.561, 8.723, 7.973], [3.723, 9.858, 5.678]]}}, "run_times": ["melt and quenches on learned NEPs in LAMMPS, and an anneal on PET-MAD-S 1.6, 6 runs (100 atoms): 4,284 to 5,657 s each on 4 vCPUs (AMD EPYC).", "r²SCAN+rVV10 relaxation in VASP, 6 runs (100 atoms): 485 to 2,150 s each on 16 vCPUs (AMD EPYC).", "r²SCAN response to a field in VASP, 2 runs (100 atoms): 1,796 to 2,645 s each on 16 vCPUs (AMD EPYC, Intel Xeon).", "r²SCAN+rVV10 force constants in VASP, 2 runs (100 atoms): 758 to 981 s each on 16 vCPUs (AMD EPYC, Intel Xeon).", "r²SCAN+rVV10 elastic constants in VASP, 6 runs (100 atoms): 976 to 1,492 s each on 16 vCPUs (AMD EPYC, Intel Xeon).", "HSE06 levels in VASP, 4 runs (100 atoms): 120 to 291 s each on 16 vCPUs (AMD EPYC).", "r²SCAN optical spectrum in VASP, 4 runs (100 atoms): 714 to 886 s each on 16 vCPUs (AMD EPYC).", "r²SCAN response to a field in VASP, with no result, 2 runs: 98 to 108 s each on 16 vCPUs (AMD EPYC)."]}